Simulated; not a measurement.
{"material": "amorphous SiO₂/largely crystalline HfO₂ with an oxide layer of 50% Ga and 50% Zr", "family": "dipole layers between amorphous silica and largely crystalline hafnia", "design": {"dopant": "Zr", "codopant": "Ga", "share": 50}, "added_cations_1e14_per_cm2": {"Ga": 3.63, "Zr": 3.63}, "method": "Learned potentials made this structure. NEP89 quenched the two films, and PET-MAD relaxed them, and then, with every mass set to 25 u, melted the middle of the stack at 5000 K, held it at 3200 K for 4.5 ps, cooled it to 1400 K in 9 ps and then to 100 K, and relaxed it. r²SCAN at 500 eV (PAW, Γ point, dipole correction) then relaxed it for up to 12 steps, towards 0.12 eV/Å. Atoms tagged 0 stayed where the potentials put them, and those tagged 2 moved as one body. The undoped stacks' and crystalline oxides' values were calculated beforehand in the DFT code, with the same PAW files. A threshold shift is the vacuum step of a blank, which is the same stack with a layer of HfO₂, less this stack's.", "check_against_measurements": "This method missed its check: for six elements, differences between mean shifts were 0.32 V off, where 0.25 was allowed and predicting no change gives 0.44. That supports a large change's direction, and not its size. The other quantities are unchecked. No measured shift was compared for Ga. No measured shift was compared for Zr.", "limits": "There is no silicon channel, gate metal or fixed charge, and the layer was put at the interface by hand. The potentials have no explicit long-range electrostatics. PET-MAD's energies favour large dipoles more than r²SCAN's do, so it probably exaggerates differences between layers. The slab's free faces can set its gap. The melt's height is fixed by an assumed volume for each oxide, which the added thickness mostly repeats.", "note": "This is one small glass. Its step scatters from glass to glass by 0.6 to 1.2 V, depending on the layer, so only the mean of many is a prediction. A state's shares are as the DFT code divides it among the atoms, and another division would give other shares.", "zero_of_the_shifts": "The blank only adds HfO₂ to HfO₂, which should shift nothing, yet its vacuum step lies 0.26 ± 0.05 V from that of the stack with no layer, for an unknown cause. So the zero of these shifts is unsure by about that much, and those from the blank were mostly more negative than the measured ones.", "threshold_shift_of_all_cells_V": {"mean": 0.006, "standard_error": 0.062, "cells": 125, "mean_from_the_stack_with_no_layer": 0.278}, "r2SCAN": {"vacuum_step_hafnia_less_silica_eV": -1.103, "slab_gap_eV": 3.977, "highest_filled_state_shares": {"O": 0.95, "Si": 0.0, "Hf": 0.05, "Zr": 0.0, "Ga": 0.0}, "lowest_empty_state_shares": {"O": 0.35, "Si": 0.01, "Hf": 0.22, "Zr": 0.42, "Ga": 0.01}, "threshold_shift_V": -0.577, "largest_force_left_eV_per_angstrom": 0.074, "dopants": {"Ga": {"effective_coordination_number": 3.8, "oxygen_bond_angstrom": 1.842, "share_of_its_oxygens_on_Si": 0.67, "share_of_its_oxygens_on_Hf": 0.27}, "Zr": {"effective_coordination_number": 5.28, "oxygen_bond_angstrom": 2.087, "share_of_its_oxygens_on_Si": 0.19, "share_of_its_oxygens_on_Hf": 0.76}}, "Si_O_Si_bridges": 41, "oxygens_on_one_Si": 14, "O_O_bonds": 0}, "structure_from_the_learned_potentials": {"cell_angstrom": [10.5, 10.5, 29.0], "elements": "O O Si O O Si O Si Si O O O Si O O O O O O O O O O Si O O O O O Si Si O Si Si O O O O Si O O O O Si Si O Si Si Si O O Si Si O Si O O O Si O O O Si O Si O O Si O O O Si O O Hf O O O Hf O Hf O O O O O O Hf O O Hf O O O O O Hf O Hf O Hf O Hf O Hf Hf O Hf Hf Hf O Hf O O Hf O O Hf O Hf O Hf O O O O O O O O Hf Hf O Hf O O O O Hf O Hf O O O Zr O O O Ga Zr O Ga Zr O Ga O O O Ga O Zr O O O O O", "tags": "1011100100000111101111000110011001011110001000101000001011010010000110101212212112111221121111211222112222122221212121221122122111121112222112121111111111111111111111", "positions_angstrom": [[0.449, 8.718, 14.841], [4.267, 9.809, 8.843], [2.772, 1.306, 12.025], [4.437, 1.732, 15.681], [2.059, 4.577, 11.925], [1.011, 0.326, 6.796], [6.202, 9.382, 6.923], [0.223, 1.381, 13.794], [4.406, 6.244, 7.265], [1.91, 1.123, 5.695], [3.037, 5.492, 7.656], [6.726, 3.792, 5.235], [10.164, 8.204, 6.683], [1.042, 6.551, 10.311], [0.969, 0.867, 15.11], [3.45, 0.165, 12.963], [1.263, 1.63, 12.548], [7.624, 4.59, 7.654], [2.268, 8.792, 10.349], [9.52, 4.094, 10.846], [3.731, 2.613, 12.265], [2.733, 0.824, 10.465], [8.337, 10.475, 7.914], [10.288, 6.881, 9.225], [7.386, 8.302, 8.962], [1.745, 3.836, 9.311], [0.363, 8.41, 12.206], [5.408, 3.419, 7.517], [9.9, 5.67, 8.219], [1.62, 7.749, 11.41], [10.06, 8.97, 13.509], [10.489, 1.35, 7.502], [3.357, 1.663, 6.222], [3.569, 4.233, 12.359], [8.288, 2.269, 6.582], [3.571, 4.927, 13.87], [4.913, 4.898, 11.697], [7.261, 4.856, 13.127], [7.747, 7.932, 10.489], [9.252, 4.658, 5.732], [2.946, 2.609, 7.502], [0.332, 9.541, 6.07], [5.573, 6.91, 13.201], [2.288, 4.052, 7.831], [7.985, 3.82, 6.263], [8.599, 2.178, 9.218], [8.25, 3.144, 10.454], [4.647, 9.438, 7.302], [2.754, 10.067, 9.422], [0.233, 6.815, 6.048], [1.908, 10.267, 8.02], [6.268, 4.406, 8.506], [8.918, 1.454, 7.82], [4.84, 5.424, 5.899], [5.511, 7.311, 14.73], [10.433, 8.205, 8.298], [6.822, 6.724, 11.072], [6.848, 3.922, 9.964], [7.622, 9.087, 7.577], [9.186, 7.195, 10.35], [4.16, 0.255, 6.449], [5.475, 5.844, 8.474], [2.799, 6.372, 13.99], [4.175, 7.852, 7.055], [10.364, 5.351, 6.687], [8.543, 8.26, 6.524], [1.026, 4.237, 6.83], [6.214, 5.761, 12.237], [2.648, 7.191, 12.55], [4.233, 2.712, 5.305], [7.78, 9.336, 11.293], [5.255, 3.833, 5.92], [5.395, 4.398, 20.186], [6.651, 0.782, 23.704], [6.023, 2.576, 19.62], [6.654, 4.281, 23.714], [1.4, 0.78, 23.705], [1.815, 7.965, 16.797], [2.695, 9.522, 23.336], [7.341, 5.308, 18.136], [1.092, 6.014, 19.404], [9.421, 2.53, 21.945], [8.183, 0.018, 18.959], [2.801, 4.737, 19.438], [2.188, 2.51, 17.519], [9.093, 7.782, 23.757], [6.699, 6.028, 21.753], [8.432, 3.994, 14.563], [4.382, 6.057, 17.689], [6.696, 9.532, 21.747], [4.423, 6.082, 19.709], [0.243, 0.537, 20.101], [2.667, 1.075, 19.455], [7.837, 8.066, 19.224], [6.7, 2.538, 21.751], [5.3, 7.814, 20.144], [0.936, 2.239, 19.248], [1.448, 6.026, 21.753], [2.698, 2.526, 23.338], [6.652, 7.783, 23.706], [6.284, 9.514, 19.315], [3.361, 9.945, 16.106], [7.947, 9.528, 23.331], [4.168, 9.524, 21.945], [0.034, 0.78, 22.231], [7.948, 2.528, 23.335], [5.864, 8.39, 17.587], [7.948, 6.029, 23.338], [2.697, 6.024, 23.34], [0.033, 7.779, 22.232], [3.841, 7.776, 23.763], [8.034, 1.355, 17.369], [3.846, 4.274, 23.765], [0.832, 9.944, 17.925], [5.282, 7.776, 22.235], [8.302, 0.039, 15.986], [4.17, 6.026, 21.952], [7.454, 7.098, 17.424], [1.4, 7.776, 23.708], [0.037, 4.279, 22.235], [4.649, 2.953, 18.17], [3.729, 8.039, 17.342], [9.092, 0.776, 23.756], [9.419, 9.53, 21.939], [6.03, 0.788, 17.813], [3.84, 0.771, 23.758], [1.45, 2.536, 21.752], [3.835, 9.642, 18.599], [9.908, 6.122, 18.263], [5.46, 0.731, 20.196], [3.929, 1.079, 17.619], [5.287, 4.278, 22.239], [1.538, 5.436, 17.35], [1.993, 9.694, 19.682], [6.57, 6.566, 15.647], [4.173, 2.528, 21.951], [1.446, 9.527, 21.749], [9.096, 4.277, 23.759], [5.282, 0.776, 22.233], [0.299, 7.997, 20.004], [9.537, 9.067, 18.766], [1.403, 4.278, 23.713], [9.938, 2.296, 17.856], [9.42, 6.029, 21.949], [3.168, 4.246, 17.504], [8.587, 8.378, 13.815], [1.364, 6.146, 14.637], [7.773, 2.861, 18.918], [0.793, 4.426, 10.672], [0.287, 6.755, 16.228], [6.666, 0.378, 13.598], [7.534, 9.596, 14.69], [4.652, 0.252, 14.512], [9.712, 0.116, 13.207], [7.8, 0.425, 12.128], [5.759, 8.928, 14.92], [0.165, 4.139, 19.841], [7.842, 3.082, 16.194], [1.377, 9.827, 16.074], [7.893, 2.148, 11.686], [9.0, 4.274, 17.927], [9.779, 2.687, 13.981], [9.338, 5.211, 15.857], [9.213, 8.111, 16.956], [2.743, 7.438, 19.275], [3.865, 7.18, 15.079]]}, "structure_after_r2SCAN": {"cell_angstrom": [10.5, 10.5, 29.0], "elements": "O O Si O O Si O Si Si O O O Si O O O O O O O O O O Si O O O O O Si Si O Si Si O O O O Si O O O O Si Si O Si Si Si O O Si Si O Si O O O Si O O O Si O Si O O Si O O O Si O O Hf O O O Hf O Hf O O O O O O Hf O O Hf O O O O O Hf O Hf O Hf O Hf O Hf Hf O Hf Hf Hf O Hf O O Hf O O Hf O Hf O Hf O O O O O O O O Hf Hf O Hf O O O O Hf O Hf O O O Zr O O O Ga Zr O Ga Zr O Ga O O O Ga O Zr O O O O O", "tags": "1011100100000111101111000110011001011110001000101000001011010010000110101212212112111221121111211222112222122221212121221122122111121112222112121111111111111111111111", "positions_angstrom": [[0.274, 8.726, 14.645], [4.267, 9.809, 8.843], [2.658, 1.331, 11.918], [4.102, 1.785, 15.431], [1.938, 4.568, 11.928], [1.011, 0.326, 6.796], [6.202, 9.382, 6.923], [0.107, 1.402, 13.605], [4.406, 6.244, 7.265], [1.91, 1.123, 5.695], [3.037, 5.492, 7.656], [6.726, 3.792, 5.235], [10.164, 8.204, 6.683], [1.05, 6.573, 10.259], [0.881, 0.86, 14.88], [3.267, 0.136, 12.824], [1.123, 1.67, 12.34], [7.624, 4.59, 7.654], [2.266, 8.836, 10.312], [9.463, 4.106, 10.83], [3.633, 2.612, 12.225], [2.706, 0.9, 10.352], [8.337, 10.475, 7.914], [10.288, 6.881, 9.225], [7.386, 8.302, 8.962], [1.753, 3.846, 9.316], [0.295, 8.461, 12.05], [5.408, 3.419, 7.517], [9.9, 5.67, 8.219], [1.583, 7.787, 11.328], [9.917, 8.99, 13.31], [10.489, 1.35, 7.502], [3.357, 1.663, 6.222], [3.463, 4.232, 12.303], [8.288, 2.269, 6.582], [3.488, 4.94, 13.805], [4.751, 4.911, 11.555], [7.096, 4.842, 12.933], [7.728, 7.914, 10.472], [9.252, 4.658, 5.732], [2.946, 2.609, 7.502], [0.332, 9.541, 6.07], [5.412, 6.913, 13.043], [2.288, 4.052, 7.831], [7.985, 3.82, 6.263], [8.599, 2.178, 9.218], [8.206, 3.148, 10.437], [4.647, 9.438, 7.302], [2.758, 10.091, 9.397], [0.233, 6.815, 6.048], [1.908, 10.267, 8.02], [6.268, 4.406, 8.506], [8.918, 1.454, 7.82], [4.84, 5.424, 5.899], [5.373, 7.327, 14.568], [10.433, 8.205, 8.298], [6.747, 6.726, 10.975], [6.81, 3.917, 9.957], [7.622, 9.087, 7.577], [9.159, 7.154, 10.339], [4.16, 0.255, 6.449], [5.475, 5.844, 8.474], [2.677, 6.377, 13.868], [4.175, 7.852, 7.055], [10.364, 5.351, 6.687], [8.543, 8.26, 6.524], [1.026, 4.237, 6.83], [6.059, 5.77, 12.089], [2.599, 7.213, 12.448], [4.233, 2.712, 5.305], [7.751, 9.34, 11.231], [5.255, 3.833, 5.92], [5.094, 4.402, 19.885], [6.314, 0.794, 23.382], [5.747, 2.611, 19.322], [6.317, 4.294, 23.392], [1.063, 0.792, 23.382], [1.614, 7.949, 16.576], [2.358, 9.534, 23.013], [7.117, 5.302, 17.912], [0.804, 6.032, 19.114], [9.084, 2.542, 21.622], [7.848, 0.091, 18.678], [2.507, 4.748, 19.146], [1.895, 2.517, 17.264], [8.756, 7.794, 23.434], [6.362, 6.04, 21.43], [8.276, 3.981, 14.327], [4.1, 6.041, 17.413], [6.359, 9.544, 21.424], [4.127, 6.071, 19.417], [-0.112, 0.496, 19.765], [2.36, 1.056, 19.202], [7.626, 8.148, 19.021], [6.363, 2.55, 21.428], [5.012, 7.81, 19.829], [0.644, 2.218, 18.951], [1.111, 6.038, 21.43], [2.361, 2.538, 23.016], [6.315, 7.795, 23.383], [5.999, 9.533, 19.04], [3.199, 9.925, 15.875], [7.61, 9.54, 23.008], [3.831, 9.536, 21.622], [-0.303, 0.792, 21.908], [7.611, 2.54, 23.012], [5.662, 8.381, 17.338], [7.611, 6.041, 23.015], [2.36, 6.036, 23.017], [-0.304, 7.791, 21.909], [3.504, 7.788, 23.44], [7.725, 1.396, 17.069], [3.509, 4.286, 23.442], [0.636, 9.975, 17.649], [4.945, 7.788, 21.912], [8.175, 0.064, 15.747], [3.833, 6.038, 21.629], [7.305, 7.115, 17.276], [1.063, 7.788, 23.385], [-0.3, 4.291, 21.912], [4.348, 2.976, 17.894], [3.531, 8.049, 17.099], [8.755, 0.788, 23.433], [9.082, 9.542, 21.617], [5.736, 0.808, 17.458], [3.503, 0.783, 23.435], [1.113, 2.548, 21.429], [3.608, 9.651, 18.358], [9.612, 6.17, 17.981], [5.143, 0.767, 19.861], [3.644, 1.097, 17.38], [4.95, 4.29, 21.916], [1.238, 5.43, 17.098], [1.754, 9.646, 19.407], [6.455, 6.596, 15.461], [3.836, 2.541, 21.629], [1.109, 9.539, 21.426], [8.759, 4.289, 23.436], [4.945, 0.788, 21.91], [0.021, 8.028, 19.696], [9.291, 9.227, 18.536], [1.066, 4.291, 23.39], [9.653, 2.289, 17.568], [9.083, 6.041, 21.626], [2.876, 4.246, 17.188], [8.46, 8.365, 13.618], [1.219, 6.162, 14.442], [7.494, 2.872, 18.624], [0.728, 4.377, 10.644], [0.046, 6.793, 15.984], [6.522, 0.39, 13.449], [7.384, 9.554, 14.52], [4.502, 0.291, 14.336], [9.589, 0.138, 13.023], [7.729, 0.436, 12.052], [5.613, 8.94, 14.727], [-0.157, 4.145, 19.51], [7.565, 3.104, 15.898], [1.218, 9.815, 15.845], [7.818, 2.17, 11.662], [8.773, 4.274, 17.676], [9.678, 2.697, 13.818], [9.172, 5.194, 15.598], [9.004, 8.187, 16.737], [2.47, 7.456, 19.04], [3.728, 7.213, 14.928]]}, "run_times": ["melt and quench of 2 cells with the learned potential PET-MAD, 64 runs (166 atoms): 2,154 to 4,766 s each on 4 vCPUs (AMD EPYC, Intel Xeon).", "r²SCAN relaxation, 128 runs (166 atoms): 99 to 749 s each on 16 vCPUs (AMD EPYC, Intel Xeon).", "HSE06 single point, 4 runs (166 atoms): 464 to 892 s each on 16 vCPUs (AMD EPYC, Intel Xeon)."]}